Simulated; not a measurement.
{"formula": "SrCaHfTiO6", "space_group": "F-43m", "property": "effective masses", "method": {"name": "r²SCAN without spin–orbit coupling or phonons, as the bare bands' conductivity masses, averaged over each edge's carriers at 300 K", "program": "The DFT code and BoltzTraP2 26.3.1", "known_error": "In our tests against HSE06 with spin–orbit coupling, r²SCAN's mean masses were 8% off for the electrons of 12 semiconductors and 13% off for the holes of nine, which were mostly too light."}, "notes": ["The distance to the next band is the least at one k-point, among the states within 0.1 eV of the edge.", "The remaining notes are on the crystal's structure and ground state.", "In a wide-gap oxide of Ti, V, Nb, Ta, Mo or W, the gap in r²SCAN is typically 0 to 15% below the measured edge of absorption, by our tests."], "values": {"electron_mass_mₑ": 0.76, "electron_density_of_states_mass_mₑ": 2.4, "effective_density_of_conduction_states_at_300_K_per_cm3": 9.1e+19, "conduction_bottom_at": "Γ", "distance_to_the_next_conduction_band_eV": 0.0, "hole_mass_mₑ": 1.9, "hole_density_of_states_mass_mₑ": 5.5, "effective_density_of_valence_states_at_300_K_per_cm3": 3.2e+20, "valence_top_at": "Γ", "distance_to_the_next_valence_band_eV": 0.0}, "structure": {"cell": {"a": 7.976}, "sites": [["Sr", "4a", 0, 0, 0], ["Ca", "4b", 0.5, 0.5, 0.5], ["Hf", "4c", 0.25, 0.25, 0.25], ["Ti", "4d", 0.75, 0.75, 0.75], ["O", "24g", 0.5066, 0.25, 0.25]], "relaxed_in": "r²SCAN", "starting_structure": "a calculated one from the Alexandria database"}, "ground_state": {"method": "r²SCAN", "program": "dft", "energy_above_hull_meV_per_atom": 79, "magnetic_order": "none"}, "notes_on_the_results": {"notes": ["Three bands meet at the conduction bottom, to within 5 meV.", "Three bands meet at the valence top, to within 5 meV."]}, "run_times": {"this_property": ["r²SCAN single point with band energies, 4 runs (10 atoms, 4×4×4 k-mesh): from 13 s (bands at 22 k-points) to 33 s (bands at 117 k-points) on 4 vCPUs (AMD EPYC), summing to 85 s.", "r²SCAN single point with band energies, 2 runs (10 atoms, 4×4×4 k-mesh, bands at 320 k-points): 11 to 14 s each on 16 vCPUs (AMD EPYC).", "BoltzTraP2, band interpolation and Boltzmann transport (10 atoms, 9 bands, 357 irreducible k-points): 18 s on 4 vCPUs (AMD EPYC).", "Together these used 14 vCPU-minutes."]}}